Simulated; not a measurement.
{"formula": "Nb3Au", "space_group": "Pm-3n", "property": "relaxed structure and ground state", "method": {"name": "HSEsol", "program": "dft", "in_general": "The crystal is relaxed with density functional theory in a plane-wave PAW code, using HSEsol, a hybrid of PBEsol with a quarter of exact exchange at short range, with spin. DFT starts from a learned potential's guess (PET-MAD or PET-OMat) where that lies near the starting structure, and from the starting structure too where the guess goes far. A few collinear magnetic orders are tried wherever a moment survives, and the relaxation keeps the starting symmetry unless such an order lowers it. All this is at 0 K, for perfectly ordered crystals, without zero-point energy, spin–orbit coupling, a Hubbard U or long-range dispersion forces. Here r²SCAN relaxes each crystal first and searches its magnetic orders. HSEsol then relaxes it again on a coarser k-mesh, and its energy is corrected to the usual mesh by the change that r²SCAN shows between the two. In HSE06, where we tested it, that leaves an error of about 2 meV per atom in an insulator, and up to 20 in a metal. Where both functionals give a crystal no moments and a gap of over 0.15 eV, and r²SCAN shows that the coarser mesh displaces its structure, that is corrected in the same way.", "caveats": ["HSEsol keeps HSE06's screening length, which HSE06's authors chose partly by its agreement with 13 solids' measured band gaps."]}, "notes": ["HSEsol began from r²SCAN's result, and ran on a coarser k-mesh. Its energy is corrected to the usual mesh by the change that r²SCAN shows between the two, which in a metal leaves it uncertain by 5 to 20 meV per atom."], "values": {"volume_Å3_per_atom": 17.26, "density_g_per_cm3": 11.44, "formation_energy_eV_per_atom": -0.127, "band_gap_eV": 0.0, "magnetic_order": "ferromagnetic", "net_spin_moment_μB_per_formula_unit": 1.29, "largest_atomic_spin_moment_μB": 0.25}, "structure": {"cell": {"a": 5.169}, "sites": [["Nb", "6c", 0.25, 0, 0.5], ["Au", "2a", 0, 0, 0]], "relaxed_in": "HSEsol", "starting_structure": "a measured one from the Crystallography Open Database", "before_relaxation": {"space_group": "Pm-3n", "cell": {"a": 5.208}, "sites": [["Nb", "6c", 0.25, 0, 0.5], ["Au", "2a", 0, 0, 0]]}}, "measured": ["Measured at an unlisted temperature: a = 5.208 Å (Flükiger et al., Physics Letters A, 1969; COD 1510254). The relaxed volume is 2.2% smaller."], "notes_on_the_results": {"notes": ["Relaxed Nb₃Au: space group Pm-3n, 8 atoms in the primitive cell, 17.26 Å³ per atom, 11.44 g/cm³", "Neighbours: Nb has 10 Nb (2 at 2.58 and 8 at 3.17 Å) and 4 Au at 2.89 Å. Au has 12 Nb at 2.89 Å [icosahedron].", "Formation energy: −0.127 eV per atom, from bcc Nb (space group Im-3m) and fcc Au (space group Fm-3m).", "Magnetism: ferromagnetic, with a net moment of 1.29 μB per formula unit (μ₀M = 0.218 T). The moments within atomic spheres, whose radii are about 0.4 of each atom's shortest bond and so grow with it, are Nb 0.25, Au 0.08 μB. This order is the lowest that a search in r²SCAN found from ten collinear starts. In r²SCAN itself, the best order with opposed spins lies 1.5 meV per Nb above parallel spins.", "r²SCAN had relaxed the crystal to 17.76 Å³ per atom.", "Band gap (HSEsol): none, so it is a metal."]}, "run_times": {"this_calculation": ["r²SCAN single point, 16 runs: from 6 s (8 atoms, 256 k-points, light settings) to 2.1 min (16 atoms, 128 k-points, spin-polarised, light settings) on 4 vCPUs, summing to 7.3 min.", "r²SCAN single point, 2 runs (16 atoms, 128 k-points, spin-polarised, light settings): 15 to 31 s each on 16 vCPUs (Intel Xeon).", "r²SCAN relaxation (8 atoms, 256 k-points, spin-polarised, 4 steps): 19 s on 4 vCPUs (Intel Xeon).", "HSEsol single point, 2 runs (8 atoms, 5×5×5 k-mesh): 24 s and 2.1 min (spin-polarised) on 16 vCPUs.", "HSEsol relaxation, 2 runs (8 atoms, 5×5×5 k-mesh, 5 steps): 1.8 min and 4.9 min (spin-polarised) on 16 vCPUs (Intel Xeon).", "Together these used 3.1 vCPU-hours."]}}